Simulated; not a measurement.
{"formula": "CsK2B4PO10", "space_group": "P-1", "property": "electric field gradients and quadrupole couplings", "method": {"name": "r²SCAN", "program": "dft", "known_error": "In our tests on 74 crystals, 83 quadrupole couplings of various elements lay typically 10% from the measured ones, and within 25% four times in five, though small ones can be far off."}, "notes": ["The gradients are for atoms at rest. Vzz is the tensor's principal value of largest size. A coupling is the size of eQVzz/h, for the isotope's tabulated quadrupole moment Q (Stone, IAEA, INDC(NDS)-0833, 2021). A site's number counts its element's sites in the structure's order.", "The remaining notes are on the crystal's structure and ground state.", "The gap in r²SCAN is typically 20 to 30% too narrow, by our tests."], "caution": "Some of these results are doubtful; see the notes after them.", "structure": {"cell": {"a": 6.63, "b": 6.62, "c": 13.255, "alpha": 86.63, "beta": 79.69, "gamma": 60.15}, "sites": [["Cs", "2i", 0.1834, 0.4397, 0.3463], ["K", "2i", 0.221, 0.8224, 0.5951], ["K", "2i", 0.2847, 0.2999, 0.0633], ["B", "2i", 0.1344, 0.814, 0.1429], ["B", "2i", 0.1715, 0.7884, 0.868], ["B", "2i", 0.288, 0.0869, 0.8072], ["B", "2i", 0.4294, 0.3616, 0.835], ["P", "2i", 0.4847, 0.2223, 0.6369], ["O", "2i", 0.0323, 0.251, 0.8285], ["O", "2i", 0.0675, 0.0429, 0.1183], ["O", "2i", 0.2184, 0.568, 0.8892], ["O", "2i", 0.2507, 0.9351, 0.3931], ["O", "2i", 0.3392, 0.8486, 0.8324], ["O", "2i", 0.362, 0.3517, 0.5487], ["O", "2i", 0.3654, 0.0784, 0.6905], ["O", "2i", 0.3626, 0.6475, 0.1375], ["O", "2i", 0.4193, 0.1525, 0.8586], ["O", "2i", 0.4277, 0.4113, 0.7212]], "relaxed_in": "r²SCAN", "starting_structure": "a calculated one from the Open Quantum Materials Database"}, "values": {"sites": {"Cs": {"Vzz_1e21_V_per_m2": 8.3, "asymmetry": 0.93, "isotope": "133Cs", "quadrupole_coupling_size_MHz": 0.688, "highest_NQR_line_MHz": 0.134}, "K1": {"Vzz_1e21_V_per_m2": -0.84, "asymmetry": 0.42, "isotope": "39K", "quadrupole_coupling_size_MHz": 1.22, "highest_NQR_line_MHz": 0.628}, "K2": {"Vzz_1e21_V_per_m2": 1.4, "asymmetry": 0.45, "isotope": "39K", "quadrupole_coupling_size_MHz": 2.04, "highest_NQR_line_MHz": 1.05}, "B1": {"Vzz_1e21_V_per_m2": 2.58, "asymmetry": 0.27, "Vzz_axis": "at 86° to its shortest bond (to O)", "isotope": "11B", "quadrupole_coupling_size_MHz": 2.53, "highest_NQR_line_MHz": 1.28}, "B2": {"Vzz_1e21_V_per_m2": 2.58, "asymmetry": 0.31, "Vzz_axis": "at 88° to its shortest bond (to O)", "isotope": "11B", "quadrupole_coupling_size_MHz": 2.53, "highest_NQR_line_MHz": 1.29}, "B3": {"Vzz_1e21_V_per_m2": -0.8, "asymmetry": 0.58, "Vzz_axis": "at 17° to its shortest bond (to O)", "isotope": "11B", "quadrupole_coupling_size_MHz": 0.787, "highest_NQR_line_MHz": 0.415}, "B4": {"Vzz_1e21_V_per_m2": -0.62, "asymmetry": 0.96, "Vzz_axis": "along b", "isotope": "11B", "quadrupole_coupling_size_MHz": 0.612, "highest_NQR_line_MHz": 0.35}, "P": {"Vzz_1e21_V_per_m2": 4.37, "asymmetry": 0.82}, "O1": {"Vzz_1e21_V_per_m2": 8.13, "asymmetry": 0.27, "isotope": "17O", "quadrupole_coupling_size_MHz": 5.03, "highest_NQR_line_MHz": 1.49}, "O2": {"Vzz_1e21_V_per_m2": 7.61, "asymmetry": 0.55, "isotope": "17O", "quadrupole_coupling_size_MHz": 4.71, "highest_NQR_line_MHz": 1.34}, "O3": {"Vzz_1e21_V_per_m2": 8.73, "asymmetry": 0.59, "isotope": "17O", "quadrupole_coupling_size_MHz": 5.4, "highest_NQR_line_MHz": 1.53}, "O4": {"Vzz_1e21_V_per_m2": 7.87, "asymmetry": 0.11, "isotope": "17O", "quadrupole_coupling_size_MHz": 4.87, "highest_NQR_line_MHz": 1.46}, "O5": {"Vzz_1e21_V_per_m2": 8.42, "asymmetry": 0.22, "isotope": "17O", "quadrupole_coupling_size_MHz": 5.21, "highest_NQR_line_MHz": 1.55}, "O6": {"Vzz_1e21_V_per_m2": 7.9, "asymmetry": 0.15, "isotope": "17O", "quadrupole_coupling_size_MHz": 4.89, "highest_NQR_line_MHz": 1.46}, "O7": {"Vzz_1e21_V_per_m2": 10.6, "asymmetry": 0.62, "isotope": "17O", "quadrupole_coupling_size_MHz": 6.58, "highest_NQR_line_MHz": 1.85}, "O8": {"Vzz_1e21_V_per_m2": 9.8, "asymmetry": 0.64, "isotope": "17O", "quadrupole_coupling_size_MHz": 6.07, "highest_NQR_line_MHz": 1.7}, "O9": {"Vzz_1e21_V_per_m2": 9.63, "asymmetry": 0.68, "isotope": "17O", "quadrupole_coupling_size_MHz": 5.96, "highest_NQR_line_MHz": 1.66}, "O10": {"Vzz_1e21_V_per_m2": 10.4, "asymmetry": 0.62, "isotope": "17O", "quadrupole_coupling_size_MHz": 6.43, "highest_NQR_line_MHz": 1.81}}}, "ground_state": {"method": "r²SCAN", "program": "dft", "energy_above_hull_meV_per_atom": 0, "magnetic_order": "none"}, "notes_on_the_results": {"notes": ["By Löwdin's projections, B1's p orbital along the axis of Vzz holds 0.53 electrons, and the two across it 0.62 each on average; B2's p orbital along the axis of Vzz holds 0.53 electrons, and the two across it 0.62 each on average; B3's p orbital along the axis of Vzz holds 0.60 electrons, and the two across it 0.58 each on average. These counts move charge from anions to cations, so they compare only between sites with like neighbours, and to about 0.03 electron. In our tests an imbalance of under 0.2 electron followed the gradient poorly.", "Where the asymmetry is near 1, Vzz's sign and axis say little."]}, "run_times": {"this_property": ["r²SCAN single point with electric field gradients (36 atoms, 96 k-points): 29 s on 16 vCPUs (Intel Xeon).", "r²SCAN single point (36 atoms, 96 k-points): 57 s on 16 vCPUs (Intel Xeon).", "Together these used 23 vCPU-minutes."]}}